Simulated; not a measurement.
{"formula": "Ba2OF2", "space_group": "P4_2/mcm", "property": "spin–orbit splittings at the band edges", "method": {"name": "r²SCAN with spin–orbit coupling", "program": "dft", "known_error": "In our tests on 11 semiconductors with no atom heavier than tellurium, r²SCAN's split-off energies were typically 5% under the measured ones (in Carrier and Wei, arXiv:cond-mat/0403409), while its gaps are usually too narrow, and its spin splittings have had only one test against measurement (Sakano et al., arXiv:1205.3005)."}, "notes": ["The bands, and so the gap, were made self-consistent with spin–orbit coupling, with no atom moved.", "The crystal has an inversion, which with time reversal keeps every level twofold, so no band's spins are split.", "Coordinates of k are in the reciprocal axes of the conventional cell.", "The remaining notes are on the crystal's structure and ground state.", "The gap in r²SCAN is typically 20 to 30% too narrow, by our tests."], "values": {"r²SCAN_gap_without_the_coupling_eV": 2.74, "r²SCAN_gap_with_the_coupling_eV": 2.74, "valence_top_at": "near k = (0, 0, 0.46)", "conduction_bottom_at": "Γ", "valence_spin_splitting_meV": 0, "valence_spin_splitting_coefficient_α_eV_Å": 0, "conduction_spin_splitting_meV": 0, "conduction_spin_splitting_coefficient_α_eV_Å": 0}, "structure": {"cell": {"a": 6.295, "c": 6.29}, "sites": [["Ba", "4i", 0.2121, 0.2121, 0], ["O", "2b", 0, 0, 0.25], ["F", "4e", 0, 0.5, 0.25]], "relaxed_in": "r²SCAN", "starting_structure": "a calculated one from the Open Quantum Materials Database"}, "ground_state": {"method": "r²SCAN", "program": "dft", "energy_above_hull_meV_per_atom": 100, "magnetic_order": "none"}, "notes_on_the_results": {"notes": ["Without the coupling, neither edge is a threefold level that lies clear of the other bands, so no split-off energy is given.", "The remaining notes are on the crystal's structure and ground state.", "The crystal's relaxation began in space group P4_2/nmc with 20 atoms in the primitive cell, and ended within 0.03 Å of the higher symmetry of space group P4_2/mcm.", "Another structure of this formula, one from Alexandria in space group Ibam, lies 25 meV per atom below the crystal."]}, "run_times": {"this_property": ["r²SCAN+SOC single point with band energies (10 atoms, 36 k-points, with a search for the band edges over many further k-points): 10 s on 16 vCPUs (AMD EPYC)."]}}